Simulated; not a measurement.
{"formula": "Fe2SeS", "space_group": "P4mm", "property": "a calculation that gave no result", "of": {"calculation": "the infrared spectrum"}, "method": {"name": "the infrared spectrum, for the crystal as relaxed in r²SCAN+rVV10", "program": "dft"}, "notes": ["The remaining notes are on the crystal's structure and ground state.", "In square sheets of Fe in tetrahedra, r²SCAN gives moments that are too large, and often a gap. Real crystals with such sheets are mostly metals, with smaller moments or, as in FeSe and LiFeAs, no magnetic order.", "r²SCAN+rVV10 can choose the wrong magnetic order, or give one to a crystal that really has none."], "caution": "The crystal's structure or ground state is in some doubt; see the notes after the results.", "structure": {"cell": {"a": 3.865, "c": 5.262}, "sites": [["Fe", "2c", 0.5, 0, 0], ["Se", "1a", 0, 0, 0.277], ["S", "1b", 0.5, 0.5, 0.7658]], "relaxed_in": "r²SCAN+rVV10", "starting_structure": "a calculated one from the Open Quantum Materials Database"}, "ground_state": {"method": "r²SCAN+rVV10", "program": "dft", "energy_above_hull_meV_per_atom": 0, "magnetic_order": "antiferromagnetic"}, "notes_on_the_results": {"notes": ["The script that sets up and analyses its runs stopped with an error, which tells nothing about the crystal or the program.", "Perturbation theory here doesn't take r²SCAN+rVV10 with spin. So this calculation moves atoms for the vibrations and the Born charges, and takes the electronic permittivity from HSE06, or failing that from PBEsol.", "The remaining notes are on the crystal's structure and ground state.", "In its magnetic order, a distortion strains the crystal by up to 2.3%, which is averaged out in the structure that is given."]}, "run_times": {"this_calculation": ["HSE06 single point (8 atoms, 48 k-points, spin-polarised): 20 s on 16 vCPUs (AMD EPYC).", "r²SCAN+rVV10 single point with Berry-phase polarisation, 10 runs (8 atoms, 7×7×7 k-mesh, spin-polarised): 15 to 39 s each on 16 vCPUs, summing to 4.3 min.", "r²SCAN+rVV10 finite-difference Γ-point phonons with their ground state (8 atoms, 245 k-points, spin-polarised): 3.0 min on 16 vCPUs (AMD EPYC).", "HSE06 DFPT permittivity and Born charges with their ground state, stopped by an error, 2 runs (8 atoms, 48 k-points, spin-polarised): 17 min each on 32 vCPUs (AMD EPYC).", "PBEsol+U single point, 2 runs (8 atoms, spin-polarised): 9 s (72 k-points) and 16 s (245 k-points) on 4 vCPUs (AMD EPYC).", "PBEsol+U single point with band energies (8 atoms, 245 k-points, bands at 143 k-points, spin-polarised): 19 s on 16 vCPUs (AMD EPYC).", "PBEsol+U single point with band energies, 2 runs (8 atoms, 245 k-points, spin-polarised): 14 s (bands at 11 k-points) and 21 s (bands at 28 k-points) on 4 vCPUs (AMD EPYC).", "PBEsol+U DFPT permittivity and Born charges with their ground state (8 atoms, 144 k-points, 288-point k-mesh for the field's response in a reduced basis, 800-point k-mesh for the sum of the electric susceptibility, spin-polarised): 3.5 min on 16 vCPUs (AMD EPYC).", "PBEsol+U DFPT permittivity and Born charges with their ground state (8 atoms, 600 k-points, 600-point k-mesh for the field's response in a reduced basis, 960-point k-mesh for the sum of the electric susceptibility, spin-polarised): 7.6 min on 32 vCPUs (AMD EPYC).", "Together these used 25 vCPU-hours."]}}